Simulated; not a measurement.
{"formula": "La2AgBi", "space_group": "P4/mmm", "property": "relaxed structure and formation energy", "method": {"name": "r²SCAN+rVV10", "program": "our DFT code", "known_error": "On compounds with a large volume per atom in our tests, it missed measured formation enthalpies by 0.06 eV per atom and volumes by 1.7% on average. Its competing phases and elements may have used any of our builds. Put on one zero, their energies agreed within 0.13 meV per atom in nine of ten, but about one magnetic run in fifty ended in another state."}, "notes": ["A learned potential took the relaxation's first steps, and DFT finished it. No distortion of lower symmetry was looked for, except any that an order of spins or orbitals brings, so the crystal may be unstable against one.", "The values with spin–orbit coupling rest on a further run, with no atom moved and the spins started along c. All the others leave it out. In our tests on six compounds, our DFT code and VASP differed by 0.01 eV per atom on average in the coupling's effect on the formation energy.", "The hull is built from a list of measured and predicted phases of these elements, in the same method. Most of those were relaxed by a learned potential and then loosely by DFT, which in a few left the potential's cell as it was.", "In our tests the cohesive energies of 22 transition metals missed by 0.4 eV per atom on average, and a compound carries its elements' errors in proportion.", "Without spin–orbit coupling, which lowers free atoms of Tl, Pb, Bi and Po, the cohesive energy is too high.", "The states at the Fermi level are averaged over about 0.1 eV.", "The formation energy is relative to double hcp La, fcc Ag and rhombohedral Bi.", "Our list of phases has no other structure of this formula, so none was compared."], "caution": "Some of these results are doubtful; see the notes after them.", "structure": {"cell": {"a": 5.333, "c": 4.19}, "sites": [["La", "2e", 0, 0.5, 0.5], ["Ag", "1a", 0, 0, 0], ["Bi", "1c", 0.5, 0.5, 0]], "relaxed_in": "r²SCAN+rVV10", "before_relaxation": {"source": "a calculated one from the Alexandria database", "space_group": "P4/mmm", "cell": {"a": 5.387, "c": 4.185}, "sites": [["La", "2e", 0, 0.5, 0.5], ["Ag", "1a", 0, 0, 0], ["Bi", "1c", 0.5, 0.5, 0]]}}, "values": {"formation_energy_eV_per_atom": -0.669, "energy_above_hull_meV_per_atom": 112, "cohesive_energy_eV_per_atom": 4.21, "band_gap_eV": 0.0, "states_at_fermi_level_per_eV_per_atom": 0.63, "unenhanced_sommerfeld_coefficient_mJ_per_K2_per_mol_of_atoms": 1.48, "density_g_per_cm3": 8.29, "volume_Å3_per_atom": 29.79, "magnetic_order": "ferromagnetic", "kind_of_order_is_decided_in_this_method": false, "net_moment_μB_per_formula_unit": 0.96, "formation_energy_with_spin_orbit_eV_per_atom": -0.658, "band_gap_with_spin_orbit_eV": 0.0, "states_at_fermi_level_with_spin_orbit_per_eV_per_atom": 0.65, "dimensions_of_bonding": 3, "is_polar": false, "nearest_neighbours_Å": {"La–Ag": 3.39, "La–Bi": 3.39}, "neighbours": {"La": "4 Ag at 3.39 Å, 4 Bi at 3.39 Å and 4 La at 3.77 Å", "Ag": "8 La at 3.39 Å and 4 Bi at 3.77 Å", "Bi": "8 La at 3.39 Å and 4 Ag at 3.77 Å"}, "lowest_mixture_of_other_formulas": [{"formula": "LaAg2", "space_group": "Imma", "share_of_atoms": 0.375, "formation_energy_eV_per_atom": -0.283, "structure_is_from": "the Materials Project"}, {"formula": "La2Bi", "space_group": "I4/mmm", "share_of_atoms": 0.375, "formation_energy_eV_per_atom": -0.93, "structure_is_from": "the Materials Project"}, {"formula": "LaBi", "space_group": "Fm-3m", "share_of_atoms": 0.25, "formation_energy_eV_per_atom": -1.305, "structure_is_from": "the Materials Project"}], "energy_above_that_mixture_meV_per_atom": 112}, "notes_on_the_results": {"notes": ["The magnetic order is undecided, since the lowest states are too close to rank with confidence. DFT often gives a metal weak moments that the real one lacks, so this one's may not be real."]}, "run_times": {"relaxation_and_ground_state": ["The learned potential PET-MAD, first guess at the structure, which DFT may not use (4 atoms): 14 s on 4 vCPUs (Intel Xeon).", "Our DFT code, r²SCAN+rVV10 single point, 10 runs: from 7 s (4 atoms, 300 k-points, light settings) to 2.1 min (8 atoms, 160 k-points, spin-polarised, light settings) on 4 vCPUs, summing to 4.7 min.", "Our DFT code, r²SCAN+rVV10 single point, 2 runs (8 atoms, spin-polarised): 10 s (192 k-points, light settings) and 29 s (968 k-points) on 16 vCPUs (AMD EPYC).", "Our DFT code, r²SCAN+rVV10 relaxation, 3 runs (4 atoms, spin-polarised): from 6 s (300 k-points, 4 steps) to 24 s (1,936 k-points, 5 steps) on 16 vCPUs (AMD EPYC), summing to 47 s.", "Our DFT code, r²SCAN+rVV10 single point with band energies (4 atoms, 1,936 k-points, bands at 193 k-points, spin-polarised): 14 s on 16 vCPUs (AMD EPYC).", "Our DFT code, r²SCAN+rVV10 single point with density of states (4 atoms, 1,372 k-points, spin-polarised): 18 s on 16 vCPUs (AMD EPYC).", "Our DFT code, r²SCAN+rVV10+SOC single point with density of states (4 atoms, 1,372 k-points): 37 s on 16 vCPUs (Intel Xeon).", "Together these used 61 vCPU-minutes."]}}